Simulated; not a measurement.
{"formula": "K2TiMo3O12", "space_group": "R-3m", "property": "effective masses", "method": {"name": "r²SCAN without spin–orbit coupling or phonons, as the bare bands' conductivity masses, averaged over each edge's carriers at 300 K", "program": "The DFT code and BoltzTraP2 26.3.1", "known_error": "In our tests against HSE06 with spin–orbit coupling, r²SCAN's mean masses were 8% off for the electrons of 12 semiconductors and 13% off for the holes of nine, which were mostly too light."}, "notes": ["A carrier's mass is the harmonic mean over directions.", "The distance to the next band is the least at one k-point, among the states within 0.1 eV of the edge.", "Coordinates of k are in the reciprocal axes of the conventional cell.", "The remaining notes are on the crystal's structure and ground state.", "The gap in r²SCAN is typically 20 to 30% too narrow, by our tests."], "structure": {"cell": {"a": 7.263, "c": 17.538}, "sites": [["K", "6c", 0, 0, 0.3483], ["Ti", "3a", 0, 0, 0], ["Mo", "9d", 0.5, 0, 0.5], ["O", "18h", 0.1223, 0.8777, 0.1888], ["O", "18h", 0.125, 0.875, 0.9354]], "relaxed_in": "r²SCAN", "starting_structure": "a calculated one from the Alexandria database"}, "values": {"electron_mass_mₑ": 1.4, "electron_masses_by_direction_mₑ": {"in the ab plane": 0.96, "along c": 20}, "electron_density_of_states_mass_mₑ": 5.3, "effective_density_of_conduction_states_at_300_K_per_cm3": 3e+20, "conduction_bottom_at": "Γ", "distance_to_the_next_conduction_band_eV": 0.0, "hole_mass_mₑ": 2.0, "hole_masses_by_direction_mₑ": {"in the ab plane": 2.4, "along c": 1.5}, "hole_density_of_states_mass_mₑ": 7.0, "effective_density_of_valence_states_at_300_K_per_cm3": 4.7e+20, "valence_top_at": "near k = (0.2, 0.4, 1)", "distance_to_the_next_valence_band_eV": 0.01}, "ground_state": {"method": "r²SCAN", "program": "dft", "energy_above_hull_meV_per_atom": 82, "magnetic_order": "none"}, "notes_on_the_results": {"notes": ["Two bands meet at the conduction bottom, to within 5 meV."]}, "run_times": {"this_property": ["r²SCAN single point with band energies, 3 runs (18 atoms, 50 k-points): from 14 s (bands at 5 k-points) to 22 s (bands at 32 k-points) on 4 vCPUs (Intel Xeon), summing to 50 s.", "r²SCAN single point with band energies, 4 runs (18 atoms, 50 k-points): from 17 s (bands at 193 k-points) to 28 s (bands at 320 k-points) on 16 vCPUs, summing to 89 s.", "BoltzTraP2, band interpolation and Boltzmann transport (18 atoms, 10 bands, 454 irreducible k-points): 17 s on 4 vCPUs (AMD EPYC).", "Together these used 28 vCPU-minutes."]}}